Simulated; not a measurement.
{"formula": "RbY(TeO3)2", "space_group": "Pnma", "property": "each d shell's own U and V, and the gap and moments with them", "method": {"name": "linear response for U and V, starting from the crystal as relaxed in r²SCAN", "program": "dft", "settings": {"element": "Y"}, "run_in": "PBEsol+U+V", "as_run": ["The DFT code calculated U and V by linear response in PBEsol, without spin and with no atom moved, and repeated that until they were self-consistent."], "by_quantity": ["band gap: PBEsol with its own U and V"], "in_general": "U, the repulsion within a d shell, and V, that with the ligands' p shells, come from their occupations' response to shifted levels, self-consistently in PBEsol, on the ground state's structure and magnetic order. A U belongs to its functional and orbitals, here the 2+ ions'. Gaps missed measured ones by 0.7 eV on average. A 3d oxide's valence top can be falsely O p, as in LiCoO₂. The DFT code calculates the states, their responses and each U and V. Our own scripts take means, gaps and orbitals' shares from its outputs, and the middle of any V that it gives only as a range.", "caveats": ["U and V are calculated, but the orbitals on which they act were chosen here partly for giving gaps nearer to some measured ones, perhaps including this crystal's."]}, "notes": ["The DFT code calculated U and V by linear response in PBEsol, without spin and with no atom moved, and repeated that until they were self-consistent."], "values": {"mean_U_by_linear_response_in_eV": 3.26, "mean_V_to_the_ligands_by_linear_response_in_eV": 1.13, "band_gap_by_PBEsol+U+V_in_eV": 3.12, "largest_moment_of_an_atom_by_PBEsol+U+V_in_μB": 0, "d_share_of_the_valence-band_top_by_PBEsol+U+V_in_%": 1}, "structure": {"cell": {"a": 13.821, "b": 6.062, "c": 8.679}, "sites": [["Rb", "4c", 0.1338, 0.25, 0.0045], ["Y", "4c", 0.4073, 0.25, 0.7875], ["Te", "4c", 0.1954, 0.25, 0.506], ["Te", "4c", 0.4232, 0.25, 0.2165], ["O", "4c", 0.3273, 0.25, 0.5571], ["O", "4c", 0.4778, 0.25, 0.0203], ["O", "8d", 0.0081, 0.5143, 0.8003], ["O", "8d", 0.1985, 0.0131, 0.3691]], "relaxed_in": "r²SCAN", "starting_structure": "a measured one from the Crystallography Open Database"}, "notes_on_the_results": {"notes": ["U: Y 3.26 eV. V: Y–O 1.02 eV at 2.24 Å and 1.10 to 1.14 eV at 2.28 Å, with 1.22 eV at lengths between.", "Raising the d levels of one Y atom drives electrons out of its shell at 0.166 per eV with the potential held, and at 0.117 once the other electrons have responded. U is roughly the difference of those two rates' reciprocals.", "Occupations of the natural d orbitals, out of 1: Y, 1.20 electrons, 0.18 × 2, 0.08 × 3 of each spin.", "Band gap: U and V give 3.12 eV, the same U alone gives 3.12 eV, and plain PBEsol gives 3.12 eV.", "Within 0.3 eV of the k-mesh's band edges, the valence band is 74% O p, 10% Te p and 15% other orbitals, and the conduction band 53% Te p, 28% O p, 3% Y d and 16% other orbitals. Here d is counted on the 2+ ions' orbitals, and the other orbitals are all the rest, such as s bands and the other cations' empty shells."]}, "run_times": {"this_calculation": ["PBEsol+U+V self-consistent Hubbard parameters by DFPT with ground states and bands (40 atoms, 4 k-points, 4-point q-mesh): 12 min on 32 vCPUs (AMD EPYC)."]}}